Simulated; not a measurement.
{"formula": "La2RhSn6", "space_group": "Amm2", "property": "orbital make-up of the electronic states", "method": {"name": "r²SCAN, with Löwdin's projections of the states", "program": "our DFT code", "known_error": "In our tests on 61 crystals, our DFT code and VASP agreed within 0.05 eV on a centre and 1 point on a share nine times in ten, but another choice of orbitals often changes a share by 10 to 60% of itself, and typically moves a centre by 0.1 eV, or by 0.3 for an early metal's d and 0.7 for a metal's p."}, "notes": ["Our DFT code projects the states on free atoms' orbitals, made orthogonal by Löwdin's method, and our own script averages over energy, so counts and shares are approximate.", "A shell's centre is the mean energy of the middle 80% of its filled states, over all its element's atoms, and its marks are the means around their 10% and 90% points. Its count includes its share of the bonds, so a formally empty shell has one too.", "Energies are from the Fermi level, and states are counted down to −12 eV, or −17 for La 5d, Sn 5s and Sn 5p. A shell may have gaps between its marks, so its centre is a mean and needn't be a level. Weight in a distant band can pull a mark far out, and the centre too.", "Densities of states are of both spins, and are converged to about 5%, except beside narrow peaks and in dips. Those at the Fermi level are averaged over about 0.1 eV, so beside a steep edge they take in its tail.", "The rest of the states lies in shells that aren't named, such as most elements' outer s, or in no orbital, as between the atoms. Most metals' empty p shells aren't projected on, so their neighbours' counts and shares take in part of that weight.", "The d shell of La is wide enough to take in part of the neighbours' states, so its weight in the filled states and at the Fermi level can be too high.", "The f shell of La is empty in the free atom, so its count is mixed in from other states, and its weight in the filled states and at the Fermi level depends much on the projection.", "These states are calculated without spin–orbit coupling, which would split Sn 5p."], "values": {"filled_shells": {"La 5d": {"electrons_per_atom": 2.2, "centre_eV": -1.99, "lower_mark_eV": -6.7, "upper_mark_eV": -0.3}, "La 4f": {"electrons_per_atom": 0.1, "centre_eV": -1.33, "lower_mark_eV": -4.4, "upper_mark_eV": -0.2}, "Rh 4d": {"electrons_per_atom": 8.5, "centre_eV": -2.26, "lower_mark_eV": -4.0, "upper_mark_eV": -0.7}, "Sn 5s": {"electrons_per_atom": 1.4, "centre_eV": -7.19, "lower_mark_eV": -9.3, "upper_mark_eV": -3.5}, "Sn 5p": {"electrons_per_atom": 2.6, "centre_eV": -2.46, "lower_mark_eV": -6.6, "upper_mark_eV": -0.6}}, "states_at_the_fermi_level_per_eV_per_atom": 0.44, "mean_states_per_eV_per_atom_in_ranges_from_the_fermi_level": {"−1.5 to 0 eV": 0.75, "−0.3 to 0 eV": 0.57, "0 to 0.3 eV": 0.31, "0 to 1.5 eV": 0.37}, "shares_at_the_fermi_level_percent": {"Sn 5p": 46, "La 5d": 32, "Rh 4d": 12, "La 4f": 3, "Sn 5s": 3, "the rest": 3}, "states_at_the_fermi_level_per_eV_per_atom_of_its_element": {"La 5d": 0.63, "La 4f": 0.068, "Rh 4d": 0.48, "Sn 5s": 0.021, "Sn 5p": 0.31}}, "structure": {"cell": {"a": 4.528, "b": 4.47, "c": 24.382}, "sites": [["La", "2a", 0, 0, 0], ["La", "2a", 0, 0, 0.3343], ["Rh", "2b", 0.5, 0, 0.5548], ["Sn", "2a", 0, 0, 0.6111], ["Sn", "2a", 0, 0, 0.7289], ["Sn", "2b", 0.5, 0, 0.1122], ["Sn", "2b", 0.5, 0, 0.2305], ["Sn", "2b", 0.5, 0, 0.449], ["Sn", "2b", 0.5, 0, 0.8746]], "relaxed_in": "r²SCAN", "starting_structure": "a calculated one from the Alexandria database"}, "ground_state": {"method": "r²SCAN", "program": "our DFT code", "energy_above_hull_meV_per_atom": 30, "magnetic_order": "none"}, "notes_on_the_results": {"notes": ["Within 1.5 eV of the Fermi level the density of states, per eV and atom and averaged over about 0.1 eV, is highest (0.94) at −0.90 eV. Within 1.5 eV of the Fermi level it is lowest (0.22) at +0.75 eV."]}, "run_times": {"this_property": ["Our DFT code, r²SCAN single point with density of states (9 atoms, 8×8×8 k-mesh, 15×15×15 k-mesh for the density of states): 1.8 min on 16 vCPUs (AMD EPYC)."]}}